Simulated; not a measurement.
{"formula": "NaSr2InBr6", "space_group": "R3", "property": "spin–orbit splittings at the band edges", "method": {"name": "r²SCAN with spin–orbit coupling", "program": "dft", "known_error": "In our tests on 11 semiconductors with no atom heavier than tellurium, r²SCAN's split-off energies were typically 5% under the measured ones (in Carrier and Wei, arXiv:cond-mat/0403409), while its gaps are usually too narrow, and its spin splittings have had only one test against measurement (Sakano et al., arXiv:1205.3005)."}, "notes": ["The bands, and so the gap, were made self-consistent with spin–orbit coupling, with no atom moved.", "Coordinates of k are in the reciprocal axes of the conventional cell.", "The remaining notes are on the crystal's structure and ground state.", "The gap of a halide in r²SCAN+rVV10 is typically 25 to 35% too narrow, by our tests."], "values": {"r²SCAN_gap_without_the_coupling_eV": 3.64, "r²SCAN_gap_with_the_coupling_eV": 3.6, "valence_top_at": "near k = (0.08, 0.08, 1.5)", "conduction_bottom_at": "zone-boundary point k = (0, 0, 1.5)", "valence_spin_splitting_meV": 13, "valence_spin_splitting_coefficient_α_eV_Å": 0.06, "conduction_spin_splitting_meV": 0, "conduction_spin_splitting_coefficient_α_eV_Å": 0.07}, "structure": {"cell": {"a": 7.782, "c": 20.381}, "sites": [["Na", "3a", 0, 0, 0], ["Sr", "3a", 0, 0, 0.2005], ["Sr", "3a", 0, 0, 0.6912], ["In", "3a", 0, 0, 0.4864], ["Br", "9b", 0.016, 0.354, 0.2677], ["Br", "9b", 0.0634, 0.7036, 0.7659]], "relaxed_in": "r²SCAN+rVV10", "starting_structure": "a calculated one from the Alexandria database"}, "ground_state": {"method": "r²SCAN+rVV10", "program": "dft", "energy_above_hull_meV_per_atom": 67, "magnetic_order": "none"}, "notes_on_the_results": {"notes": ["Without the coupling, neither edge is a threefold level that lies clear of the other bands, so no split-off energy is given.", "Spins at the valence edge: the band's two branches lie 13 meV apart. The edge lies 0.135 Å⁻¹ from the zone-boundary point k = (0, 0, 1.5), where time reversal makes them meet, and 8.1 meV higher than the band there. Near that point they part by 2αk, with a linear coefficient α of 0.06 eV Å across [0 0 1] and under 0.05 along it. The spins point towards the point or away from it, in a radial pattern. Their component along any one axis makes up at most 47% of their squared length, with each direction of k weighted by its splitting squared. Rashba's pattern makes up 2% of the spins' squared length, with the same weights.", "Spins at the conduction edge: the band's two branches lie within 1 meV of each other. Near the zone-boundary point k = (0, 0, 1.5) they part by 2αk, with a linear coefficient α of 0.07 eV Å across [0 0 1] and under 0.05 along it. The spins mix Rashba's pattern with a radial one. Their component along any one axis makes up at most 47% of their squared length, with each direction of k weighted by its splitting squared. Rashba's pattern makes up 75% of the spins' squared length, with the same weights."]}, "run_times": {"this_property": ["r²SCAN single point, 2 runs (10 atoms): 9 s (3×3×3 k-mesh) and 19 s (5×5×5 k-mesh) on 4 vCPUs (Intel Xeon).", "r²SCAN single point with band energies, 2 runs (10 atoms, 3×3×3 k-mesh): 9 s (bands at 5 k-points) and 34 s (bands at 54 k-points) on 4 vCPUs (Intel Xeon).", "r²SCAN+SOC single point with band energies (10 atoms, 3×3×3 k-mesh, with a search for the band edges over many further k-points): 44 s on 16 vCPUs (Intel Xeon).", "Together these used 16 vCPU-minutes."]}}